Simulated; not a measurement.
{"formula": "CrNi3Sb4", "space_group": "P-3m1", "property": "magnetic ground state among collinear orders", "method": {"name": "r²SCAN", "program": "dft", "known_error": "On metals of V to Ni other than oxides and halides in our tests, it told rightly whether a magnet has a net moment or is an antiferromagnet in 82 of 96, made strong magnets' net moments 14% too large on average, and gave moments to 13 of 22 that have no magnetic order. Its competing phases and elements may have used any of our builds. Put on one zero, their energies agreed within 0.13 meV per atom in nine of ten, but about one magnetic run in fifty ended in another state."}, "notes": ["The moments are spins alone, and a site's is that within a sphere whose radius is about 0.4 of its atom's shortest bond.", "A label such as Ni1 counts that element's sites, in the structure's order.", "The values with spin–orbit coupling rest on a further run, with no atom moved and the spins started along c. All the others leave it out.", "The polarisation is averaged over about 0.1 eV.", "Moments that are too large can reverse the polarisation's sign, as they do in iron.", "r²SCAN puts the magnetic metals Cr, Fe and Co too low in energy beside many of their compounds, so one that has been made can seem unstable, most of all where that element is among its competing phases.", "In our tests r²SCAN made most magnetic metals' net moments too large, a few by over half. A weak moment can be several times too large, and even a large one may not be real."], "caution": "Some of these results are doubtful; see the notes after them.", "structure": {"cell": {"a": 3.979, "c": 10.576}, "sites": [["Cr", "1a", 0, 0, 0], ["Ni", "1b", 0, 0, 0.5], ["Ni", "2c", 0, 0, 0.2572], ["Sb", "2d", "1/3", "2/3", 0.1457], ["Sb", "2d", "1/3", "2/3", 0.6199]], "relaxed_in": "r²SCAN", "starting_structure": "a calculated one from the Materials Project"}, "values": {"magnetic_order": "ferromagnetic", "kind_of_order_is_decided_in_this_method": false, "net_moment_μB_per_formula_unit": 3.67, "magnetisation_T": 0.3, "site_moments_μB": {"Cr": 3.36, "Ni1": -0.06, "Ni2": 0.18, "Sb1": -0.08}, "spin_polarisation_at_fermi_level_percent": 12, "with_spin_orbit": {"sizes_of_spin_moments_μB": {"Cr": 3.38, "Ni": {"from": 0.05, "to": 0.19}}, "net_spin_moment_μB_per_formula_unit": 3.77}, "without_it_on_the_same_k_points": {"sizes_of_spin_moments_μB": {"Cr": 3.38, "Ni": {"from": 0.05, "to": 0.19}}, "net_spin_moment_μB_per_formula_unit": 3.75}, "list_of_orders": [{"order": "parallel spins", "energy_meV_per_magnetic_atom": 0}, {"order": "spins opposed in none of the Cr–Cr pairs at 3.98 Å, none at 6.89 Å and all at 10.58 Å", "energy_meV_per_magnetic_atom": 5.1}, {"order": "spins opposed in 1/3 of the Cr–Cr pairs at 3.98 Å, 2/3 at 6.89 Å and all at 10.58 Å", "energy_meV_per_magnetic_atom": 43}, {"order": "spins opposed in 2/3 of the Cr–Cr pairs at 3.98 Å, 1/3 at 6.89 Å and all at 10.58 Å", "energy_meV_per_magnetic_atom": 72}]}, "ground_state": {"method": "r²SCAN", "program": "dft", "energy_above_hull_meV_per_atom": 21}, "notes_on_the_results": {"notes": ["By their coarse meshes of k-points, the list's energies can be several meV off.", "The magnetic order is undecided, since the lowest states are too close to rank with confidence. One of them has opposed spins and no net moment, and the values are for another.", "This is the lowest state found from six collinear starts. The list's distances and energies, per Cr, are from rougher runs with fewer k-points, on the structure relaxed from parallel spins. With the two compared states relaxed and with the full k-points, the best other state lies 1.6 meV per Cr higher. The list leaves out further states, from +83 up."]}}